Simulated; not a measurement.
{"formula": "MnFe5(PO4)6", "space_group": "P1", "property": "band gap and magnetic moments under pressure", "method": {"name": "r²SCAN+U (U = 1.7 eV on Mn and 2.5 eV on Fe), from cells of slightly less and more volume with the shape and atoms relaxed, at 0 K", "program": "dft", "known_error": "In our tests of r²SCAN on nine mostly stiff crystals without moments, the gap's dE/d ln V was on average 1.0 eV from the measured one and its dE/dP 7 meV per GPa, though a soft crystal's error per GPa can be many times that, and those tests say nothing of a magnet's slopes."}, "notes": ["The remaining notes are on the crystal's structure and ground state.", "In our tests on oxides, the gap in r²SCAN with a U missed measured ones by 0.5 eV on average, and was about as often too wide as too narrow.", "r²SCAN+U can choose the wrong magnetic order, or give one to a crystal that really has none.", "With a U, an order of the d orbitals can distort a crystal far more than it really does."], "caution": "The crystal's structure or ground state is in some doubt; see the notes after the results.", "structure": {"cell": {"a": 8.272, "b": 8.349, "c": 8.423, "alpha": 61.23, "beta": 61.96, "gamma": 61.99}, "sites": [["Mn", "1a", 0, 0, 0], ["Fe", "1a", 0.2145, 0.2061, 0.2064], ["Fe", "1a", 0.3604, 0.3541, 0.3542], ["Fe", "1a", 0.5099, 0.4986, 0.4995], ["Fe", "1a", 0.7128, 0.7086, 0.7062], ["Fe", "1a", 0.8638, 0.8519, 0.8483], ["P", "1a", 0.1115, 0.3987, 0.8069], ["P", "1a", 0.3126, 0.8991, 0.5994], ["P", "1a", 0.4048, 0.808, 0.1016], ["P", "1a", 0.612, 0.3062, 0.904], ["P", "1a", 0.8089, 0.1044, 0.4035], ["P", "1a", 0.9114, 0.6057, 0.3059], ["O", "1a", 0.0393, 0.2401, 0.8516], ["O", "1a", 0.108, 0.9084, 0.7473], ["O", "1a", 0.1144, 0.4507, 0.2901], ["O", "1a", 0.1872, 0.3568, 0.9593], ["O", "1a", 0.2477, 0.8529, 0.0277], ["O", "1a", 0.2635, 0.4157, 0.6045], ["O", "1a", 0.3001, 0.104, 0.4466], ["O", "1a", 0.3624, 0.9614, 0.1751], ["O", "1a", 0.3646, 0.7462, 0.5208], ["O", "1a", 0.4183, 0.6039, 0.257], ["O", "1a", 0.457, 0.2894, 0.1044], ["O", "1a", 0.4633, 0.8549, 0.6807], ["O", "1a", 0.5422, 0.3493, 0.7465], ["O", "1a", 0.6051, 0.2612, 0.4212], ["O", "1a", 0.6085, 0.7942, 0.9484], ["O", "1a", 0.686, 0.4606, 0.863], ["O", "1a", 0.7565, 0.5345, 0.3401], ["O", "1a", 0.7701, 0.1032, 0.9169], ["O", "1a", 0.7965, 0.9487, 0.6075], ["O", "1a", 0.843, 0.0312, 0.2564], ["O", "1a", 0.8664, 0.6722, 0.4642], ["O", "1a", 0.9267, 0.7656, 0.1033], ["O", "1a", 0.9547, 0.6008, 0.7941], ["O", "1a", 0.9658, 0.1791, 0.3588]], "relaxed_in": "r²SCAN+U (U = 1.7 eV on Mn and 2.5 eV on Fe)", "starting_structure": "a calculated one from the Alexandria database"}, "values": {"gap_slope_with_pressure_meV_per_GPa": null, "gap_slope_with_log_volume_eV": null, "least_direct_gap_slope_with_log_volume_eV": null, "log_moment_slope_with_log_volume": null, "hydrostatic_bulk_modulus_GPa": null}, "ground_state": {"method": "r²SCAN+U", "program": "dft", "energy_above_hull_meV_per_atom": 49, "band_gap_eV": 1.22, "magnetic_order": "ferrimagnetic"}, "notes_on_the_results": {"notes": ["Under pressure the cell's shape doesn't follow smoothly, so the numbers that follow may be far off, and don't count as results. With 2% less and more volume (steps of 0.02 in ln V), and the shape and atoms relaxed, in the same magnetic order, the pressure changes by +3.15 and −2.84 GPa, which is a bulk modulus of 150 GPa. Each 1% of volume changes a by 0.34%, b by 0.45% and c by 0.39%, and the angles too. The r²SCAN+U gap changes by −5 meV when squeezed and by +7 meV when stretched, so dE/d ln V is 0.32 eV and dE/dP is −2.1 meV per GPa. The least direct gap changes by −7 meV when squeezed and by +8 meV when stretched, so its dE/d ln V is 0.37 eV and its dE/dP is −2.5 meV per GPa. The integral of the spin density's size, which is 0.77 μB per atom, changes by −0.16% when squeezed and by +0.16% when stretched, so d ln m/d ln V is 0.08. The net moment doesn't change.", "The remaining notes are on the crystal's structure and ground state.", "The crystal's relaxation began in space group R3 with 36 atoms in the primitive cell, and didn't keep that symmetry."]}, "run_times": {"this_property": ["r²SCAN+U relaxation in a fixed cell, 11 runs (36 atoms, 5×5×5 k-mesh, spin-polarised): from 2.0 min (1 step) to 16 min (8 steps) on 16 vCPUs, summing to 81 min.", "r²SCAN+U single point with band energies, 3 runs (36 atoms, 5×5×5 k-mesh, bands at 51 k-points, spin-polarised): 93 s to 2.1 min each on 16 vCPUs (AMD EPYC), summing to 5.4 min.", "Together these used 23 vCPU-hours."]}}